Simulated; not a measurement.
{"formula": "Au6GaBi", "space_group": "P4/mmm", "property": "Mössbauer parameters", "of": {"nucleus": "197Au"}, "method": {"name": "r²SCAN", "program": "dft", "known_error": "Those of linear gold(I) were 11 to 38% too small, and those of square-planar gold(III) up to 1.9 mm/s off, most of all where the measured one is near zero."}, "notes": ["Spin–orbit coupling is left out, which can move the gradients at and beside Au and Bi. In our tests it moved some heavy elements' by next to nothing, and Bi's in Bi₂Se₃ by over half."], "structure": {"cell": {"a": 3.939, "c": 10.456}, "sites": [["Au", "2g", 0, 0, 0.3688], ["Au", "4i", 0, 0.5, 0.1699], ["Ga", "1c", 0.5, 0.5, 0], ["Bi", "1d", 0.5, 0.5, 0.5]], "relaxed_in": "r²SCAN", "starting_structure": "a calculated one from the Alexandria database"}, "values": {"sites": {"Au1": {"isomer_shift_mm_per_s": null, "quadrupole_splitting_mm_per_s": -2.01, "Vzz_1e21_V_per_m2": -19.0, "asymmetry": 0, "Vzz_axis": "along c (towards a neighbouring Au)"}, "Au2": {"isomer_shift_mm_per_s": null, "quadrupole_splitting_mm_per_s": 1.7, "Vzz_1e21_V_per_m2": 15.7, "asymmetry": 0.34, "Vzz_axis": "along c"}}}, "ground_state": {"method": "r²SCAN", "program": "dft", "energy_above_hull_meV_per_atom": 46, "magnetic_order": "none"}, "notes_on_the_results": {"notes": ["The parameters are for atoms at rest. Velocities are for the γ ray of 77.3 keV. The splitting has the sign of eQVzz, for the ground level's tabulated quadrupole moment Q of +547 mb (Stone, IAEA, INDC(NDS)-0833, 2021). A site's number counts its element's sites in the structure's order.", "At Au1 the isomer shift comes out as +1.29 mm/s.", "At Au2 the isomer shift comes out as +1.58 mm/s.", "By Löwdin's projections in the DFT code, Au1's d orbitals hold 9.73 electrons, and dxy + dx²−y² − (dxz + dyz)/2 − dz² is +0.01, with z along the axis of Vzz; Au2's d orbitals hold 9.69 electrons, and dxy + dx²−y² − (dxz + dyz)/2 − dz² is −0.02, with z along the axis of Vzz. These counts move charge from anions to cations, so they compare only between sites with like neighbours, and to about 0.03 electron. A positive imbalance makes Vzz more positive, but uneven p orbitals, which aren't counted, often outweigh it.", "The isomer shift is against a source in Pt, from the density at the nucleus by a straight line that is fitted to the measured shifts of 12 sites. It misses those by nearly a fifth of their range, so the shift isn't given as a value."]}, "run_times": {"this_property": ["r²SCAN single point with electric field gradients (8 atoms, 2,420 k-points): 37 s on 4 vCPUs (Intel Xeon).", "r²SCAN single point with electric field gradients on a coarser k-mesh as a check (8 atoms, 1,152 k-points): 36 s on 4 vCPUs (Intel Xeon).", "r²SCAN single point (8 atoms, 588 k-points): 23 s on 4 vCPUs (AMD EPYC).", "Together these used 6.4 vCPU-minutes."]}}